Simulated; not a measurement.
{"material": "I4₁/amd YSi₂(001) on Fd-3m TiW(100) [bcc (100)]", "family": "joints between two conductors", "design": {"substrate": "TiW", "film": "YSi2", "fit": 1}, "method": "One abrupt interface between two stoichiometric slabs in vacuum, at 0 K, with the film strained to the substrate. Indices are on the axes of each space group's standard setting. Each crystal was relaxed beforehand in r²SCAN+rVV10 in VASP. The learned potential PET-MAD ranked its faces and endings, and with D3 chose the arrangement, and but for magnetic metals and some other magnets set the film's thinning and inner displacements and each slab's far face, which DFT holds as they are. r²SCAN+rVV10 in our DFT code (PAW, 480 eV, dipole correction) relaxed up to 6 Å on each side of the interface, and the same atoms of each slab alone, for up to three pairs of endings. The values are those of the pair with the highest work of separation less the cost of its two cuts, which is the potential's less what the bare slabs gain in DFT.", "check_against_measurements": {"summary": "The works were compared with published values for 30 pairs. The 6 pairs of solid elements, whose values rest on estimated surface energies, were 0.27 J/m² off (root mean square), but the 24 of a metal on a carbide, nitride or boride, mostly measured as liquid drops and then raised by 28% (the median by which the solid metals' calculated surface energies exceed their liquids' measured surface tensions), were 1.3 J/m² too high on average, and their differences hardly beat predicting none (1.15 against 1.26 J/m²). The work functions of 41 faces, nearly all of elements, were 0.31 eV off, and 0.11 eV too low on average. Works between other compounds, and the distance, are unchecked. About a fifth of the library was added after this comparison: most of its magnets, ordered alloys and semimetals, every crystal of over 24 atoms, and those with Pr, Nd or a noble gas.", "properties": {"work of separation": {"bar": "missed, with an error in a change of 1.18 J/m², against a bar of 0.45 and 1.44 for predicting no change", "least_change_taken_as_resolved": "1.45 J/m²"}, "contact potential": {"bar": "missed, with an error in a change of 0.41 eV, against a bar of 0.30 and 0.82 for predicting no change", "least_change_taken_as_resolved": "0.45 eV"}}}, "warnings": ["TiW is a small ordered cell, which stands for a crystal whose mixed atoms are usually disordered.", "Nothing tests how far the two crystals would react in time, or whether this interface could be grown. Other faces, endings or oxygen contents can give very different values."], "caution": "Some of these results are doubtful; see the notes after them.", "substrate": {"formula": "TiW", "space_group": "Fd-3m", "lattice_lengths_A": [6.341, 6.341, 6.341], "face": "(100)", "cells_in_the_ending": 1, "outer_planes_before_relaxing": "TiW, TiW at 1.6 Å", "on_the_relaxed_bare_face": "each element's outermost atom lies at a depth of 0.0 Å for Ti and 0.3 Å for W", "bare_work_function_eV": 3.84}, "film": {"formula": "YSi2", "space_group": "I4_1/amd", "lattice_lengths_A": [3.953, 3.953, 14.593], "face": "(001)", "cells_in_the_ending": 1, "outer_planes_before_relaxing": "Si, Y at 1.2 Å, Si at 2.4 Å", "on_the_relaxed_bare_face": "each element's outermost atom lies at a depth of 0.0 Å for Si and 1.1 Å for Y", "note": "The lattice lengths are the unstrained crystal's, and the bare levels the strained film's.", "bare_work_function_eV": 4.57}, "fit": "5 cells of YSi₂(001) on 4 of TiW(100), with [120] along [011], in 80.4 Å² and 124 atoms; the film is strained by +1.5% and +1.5% in the plane and −2.1% along its normal", "values": {"work_of_separation_J_per_m2": 3.97, "shortest_distance_across_A": 2.45, "contact_potential_eV": 0.73}, "standard_errors": {}, "definitions": {"work_of_separation_J_per_m2": "The energy to part the interface into two relaxed slabs, with the film still strained.", "shortest_distance_across_A": "The shortest distance between an atom of the substrate and one of the film.", "contact_potential_eV": "The film's work function less the substrate's, on the bare faces that join."}, "search": ["the learned potential PET-MAD, with D3's dispersion, relaxed 32 placings, and has a work of separation of 4.21 J/m² for this one", "TiW ends, before relaxing and in one cell of its face, in TiW, TiW at 1.6 Å", "YSi₂ ends, before relaxing and in one cell of its face, in Si, Y at 1.2 Å, Si at 2.4 Å", "TiW's indices are on its ordered cell's axes, and its (100) is the (100) face of its parent bcc"], "other_endings": [], "bonding": "shortest distance across 2.45 Å (Si–Ti, the film's atom first); contacts within 1.17 times their covalent radii and 0.7 Å of both atoms' shortest: Si–Ti 17.4 per nm² at 2.45–2.88 Å, Si–W 16.2 per nm² at 2.47–2.83 Å", "structure": {"cell_A": [[8.968, 0.0, 0.0], [0.0, 8.968, 0.0], [0.0, 0.0, 40.32]], "symbols": "Ti W Ti W Ti W Ti W Ti W Ti W Ti W Ti W Ti W Ti W Ti W Ti W Ti W Ti W Ti W Ti W Ti W Ti W Ti W Ti W Ti W Ti W Ti W Ti W Ti W Ti W Ti W Ti W Ti W Ti W Ti W Ti W Si Y Si Si Y Si Si Y Si Si Y Si Si Y Si Si Y Si Si Y Si Si Y Si Si Y Si Si Y Si Si Y Si Si Y Si Si Y Si Si Y Si Si Y Si Si Y Si Si Y Si Si Y Si Si Y Si Si Y Si", "substrate_atoms": 64, "positions_from_the_learned_potential_A": [[2.25, 0.0, 7.39], [8.97, 2.24, 7.64], [2.24, 2.24, 8.97], [0.0, 8.97, 8.99], [8.96, 2.24, 10.56], [2.24, 8.97, 10.6], [0.0, 0.0, 12.17], [2.24, 2.24, 12.17], [2.24, 8.97, 13.74], [0.0, 2.24, 13.74], [2.25, 2.23, 15.34], [0.01, 0.0, 15.32], [8.94, 2.22, 16.9], [2.25, 8.92, 16.91], [0.12, 0.01, 18.56], [2.19, 2.19, 18.34], [2.25, 4.48, 7.39], [8.97, 6.73, 7.64], [2.24, 6.72, 8.97], [0.0, 4.48, 8.99], [8.96, 6.73, 10.56], [2.24, 4.48, 10.6], [0.0, 4.48, 12.17], [2.24, 6.73, 12.17], [2.24, 4.48, 13.74], [8.97, 6.73, 13.74], [2.24, 6.72, 15.34], [8.97, 4.49, 15.33], [8.95, 6.75, 16.89], [2.26, 4.46, 16.87], [0.08, 4.44, 18.48], [2.18, 6.64, 18.5], [6.73, 0.0, 7.39], [4.48, 2.24, 7.64], [6.73, 2.24, 8.97], [4.48, 8.97, 8.99], [4.48, 2.24, 10.56], [6.73, 8.97, 10.6], [4.48, 0.0, 12.17], [6.73, 2.24, 12.17], [6.72, 0.01, 13.73], [4.49, 2.24, 13.74], [6.73, 2.24, 15.35], [4.47, 0.0, 15.33], [4.49, 2.19, 16.9], [6.71, 0.08, 16.91], [4.46, 8.83, 18.73], [6.7, 2.3, 18.49], [6.73, 4.48, 7.39], [4.48, 6.73, 7.64], [6.73, 6.72, 8.97], [4.48, 4.48, 8.99], [4.48, 6.73, 10.56], [6.73, 4.48, 10.6], [4.48, 4.48, 12.17], [6.73, 6.73, 12.17], [6.73, 4.49, 13.75], [4.48, 6.73, 13.73], [6.72, 6.77, 15.34], [4.5, 4.49, 15.33], [4.45, 6.79, 16.9], [6.74, 4.51, 16.9], [4.59, 4.58, 18.42], [6.65, 6.93, 18.36], [1.44, 3.11, 32.93], [4.13, 2.22, 31.85], [1.45, 3.11, 30.65], [2.34, 1.31, 29.44], [3.23, 4.01, 28.26], [2.33, 1.32, 27.14], [4.13, 2.22, 25.94], [1.47, 3.11, 24.8], [4.13, 2.13, 23.63], [3.25, 4.03, 22.41], [2.28, 1.42, 21.46], [8.79, 6.68, 19.55], [3.23, 8.49, 32.93], [5.93, 7.6, 31.85], [3.24, 8.49, 30.65], [4.13, 6.69, 29.44], [5.02, 0.42, 28.26], [4.13, 6.7, 27.14], [5.92, 7.6, 25.94], [3.24, 8.49, 24.83], [5.87, 7.6, 23.59], [4.91, 0.31, 22.13], [4.22, 6.51, 21.19], [2.48, 4.35, 19.65], [6.82, 1.32, 32.93], [0.55, 0.42, 31.85], [6.83, 1.32, 30.65], [7.72, 8.49, 29.44], [8.61, 2.21, 28.26], [7.72, 8.49, 27.14], [0.54, 0.42, 25.94], [6.82, 1.29, 24.81], [0.62, 0.25, 23.58], [8.64, 2.21, 22.5], [7.65, 8.6, 21.41], [6.81, 4.77, 19.63], [8.61, 6.7, 32.93], [2.34, 5.8, 31.85], [8.62, 6.7, 30.65], [0.54, 4.9, 29.44], [1.44, 7.59, 28.26], [0.54, 4.91, 27.14], [2.33, 5.8, 25.94], [8.6, 6.71, 24.83], [2.32, 5.96, 23.58], [1.54, 7.78, 20.68], [0.55, 4.91, 21.62], [8.88, 2.2, 19.79], [5.03, 4.91, 32.93], [7.72, 4.01, 31.85], [5.03, 4.9, 30.65], [5.92, 3.11, 29.44], [6.82, 5.8, 28.26], [5.92, 3.11, 27.14], [7.71, 4.01, 25.94], [5.01, 4.91, 24.77], [7.7, 4.05, 23.68], [6.87, 5.83, 22.33], [5.97, 3.05, 21.67], [4.36, 2.27, 19.53]], "relaxed_positions_A": [[2.25, 0.0, 7.39], [8.97, 2.24, 7.64], [2.24, 2.24, 8.97], [0.0, 8.97, 8.99], [8.96, 2.24, 10.56], [2.24, 8.97, 10.6], [0.0, 0.0, 12.17], [2.24, 2.24, 12.17], [2.24, 8.97, 13.73], [-0.01, 2.24, 13.71], [2.23, 2.24, 15.33], [0.01, 0.0, 15.32], [8.93, 2.22, 16.92], [2.24, 8.93, 16.88], [0.12, 0.01, 18.56], [2.17, 2.16, 18.34], [2.25, 4.48, 7.39], [8.97, 6.73, 7.64], [2.24, 6.72, 8.97], [0.0, 4.48, 8.99], [8.96, 6.73, 10.56], [2.24, 4.48, 10.6], [0.0, 4.48, 12.17], [2.24, 6.73, 12.17], [2.24, 4.48, 13.72], [8.96, 6.73, 13.71], [2.22, 6.72, 15.33], [8.96, 4.48, 15.32], [8.96, 6.74, 16.91], [2.26, 4.46, 16.87], [0.09, 4.43, 18.45], [2.18, 6.67, 18.48], [6.73, 0.0, 7.39], [4.48, 2.24, 7.64], [6.73, 2.24, 8.97], [4.48, 8.97, 8.99], [4.48, 2.24, 10.56], [6.73, 8.97, 10.6], [4.48, 0.0, 12.17], [6.73, 2.24, 12.17], [6.73, 0.01, 13.72], [4.48, 2.24, 13.72], [6.72, 2.24, 15.35], [4.47, 0.0, 15.31], [4.48, 2.18, 16.91], [6.7, 0.06, 16.89], [4.42, 8.78, 18.7], [6.66, 2.26, 18.47], [6.73, 4.48, 7.39], [4.48, 6.73, 7.64], [6.73, 6.72, 8.97], [4.48, 4.48, 8.99], [4.48, 6.73, 10.56], [6.73, 4.48, 10.6], [4.48, 4.48, 12.17], [6.73, 6.73, 12.17], [6.72, 4.48, 13.72], [4.48, 6.73, 13.71], [6.71, 6.76, 15.32], [4.49, 4.49, 15.33], [4.43, 6.78, 16.89], [6.73, 4.5, 16.88], [4.63, 4.56, 18.43], [6.65, 6.91, 18.31], [1.44, 3.13, 32.95], [4.13, 2.23, 31.87], [1.44, 3.12, 30.67], [2.33, 1.33, 29.46], [3.23, 4.02, 28.28], [2.33, 1.33, 27.16], [4.12, 2.23, 25.96], [1.46, 3.13, 24.86], [4.13, 2.13, 23.66], [3.24, 4.03, 22.48], [2.26, 1.42, 21.5], [8.77, 6.68, 19.56], [3.23, 8.51, 32.95], [5.92, 7.61, 31.87], [3.24, 8.5, 30.67], [4.13, 6.71, 29.46], [5.02, 0.43, 28.28], [4.13, 6.71, 27.16], [5.92, 7.61, 25.96], [3.25, 8.51, 24.87], [5.87, 7.62, 23.62], [4.89, 0.31, 22.13], [4.19, 6.49, 21.25], [2.5, 4.37, 19.62], [6.82, 1.33, 32.95], [0.54, 0.44, 31.87], [6.82, 1.33, 30.67], [7.71, 8.5, 29.46], [8.61, 2.23, 28.28], [7.71, 8.51, 27.16], [0.54, 0.44, 25.96], [6.81, 1.31, 24.87], [0.64, 0.19, 23.6], [8.62, 2.17, 22.56], [7.64, 8.6, 21.46], [6.85, 4.81, 19.68], [8.61, 6.71, 32.95], [2.34, 5.82, 31.87], [8.62, 6.71, 30.67], [0.54, 4.91, 29.46], [1.43, 7.61, 28.28], [0.54, 4.92, 27.16], [2.33, 5.82, 25.96], [8.58, 6.7, 24.88], [2.3, 5.99, 23.59], [1.51, 7.74, 20.73], [0.55, 4.89, 21.61], [8.82, 2.18, 19.79], [5.02, 4.92, 32.95], [7.72, 4.02, 31.87], [5.03, 4.92, 30.67], [5.92, 3.12, 29.46], [6.82, 5.81, 28.28], [5.92, 3.13, 27.16], [7.71, 4.02, 25.96], [5.02, 4.92, 24.83], [7.72, 4.05, 23.71], [6.87, 5.85, 22.36], [5.98, 3.06, 21.68], [4.35, 2.21, 19.56]], "largest_force_eV_per_A": 0.047}, "notes_on_the_results": {"warnings": ["The joined cell has rearranged, moving an atom of Si in YSi₂ by 1.9 Å, and another search could end elsewhere.", "The crystals have begun to react or mix, and the values include that. These atoms have lost at least half of their shortest bonds to their own crystal, and are bonded to the other: 1 Si of YSi₂ (from Si to W)."]}, "run_times": ["structure search with the learned potential PET-MAD and D3 (124 atoms): 194 s on 16 vCPUs (Intel Xeon).", "r²SCAN+rVV10 relaxation of a slab in our DFT code, 3 runs (60 to 124 atoms): 51 to 227 s each on 16 vCPUs (AMD EPYC).", "r²SCAN+rVV10 single point of a slab in our DFT code, 3 runs (60 to 124 atoms): 27 to 216 s each on 16 vCPUs (AMD EPYC)."]}